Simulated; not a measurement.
{"fragment": "CH3CH(CH2)CH3", "formula": "C4H9", "abbreviations": {"CH3CH(CH2)CH3": "isobutyl, C4H9"}, "face": "Ni₂Al₃(10-11)", "about": "Part of a network of reactions for the thermal atomic layer deposition of Ni2Al3 on itself. The slab was cut from the crystal at rev-vdW-DF2's lattice (a = 4.023, c = 4.895 Å), and is 8.5 Å thick, with its lowest 56% of atoms held and Al outermost. In rev-vdW-DF2 it had the lowest surface energy of 27 endings of 9 low-index faces that aren't polar, each in its smallest cell, at chemical potentials midway between those of the film's equilibria with its two neighbouring solids. In rev-vdW-DF2's tests of this slab with Cl, CO and an adatom, a finer k-mesh than the energies' moved an energy of adsorption by up to 0.01 eV (0.9%), a wider cell (where the site was the same) by 0.01 eV (0.9%), and more held layers by 0.04 eV (2.9%), where the percentages are of those energies' mean size.", "method": "Plane-wave PAW DFT. rev-vdW-DF2 made the structures and vibrations, from starts that learned potentials proposed, and r²SCAN+rVV10, optB88-vdW and RPBE are single points on those structures. optB88-vdW is close kin to rev-vdW-DF2, so their agreement shows little, and RPBE has no dispersion, so it binds large fragments too weakly. A star marks what is adsorbed. Each fragment is alone in its cell on a clean face, where a film that grows is crowded and rough. Energies are electronic, with no zero-point energy unless they say so. The slab is Al60Ni30, with its lowest 50 atoms held, in a cell of 1.21 nm² by 27.5 Å, with a dipole correction. Its k-mesh is 2×2 shifted for structures and 3×3 for energies, which are extrapolated from a Gaussian smearing of 0.2 eV. Each energy had a search for lower electronic states. rev-vdW-DF2's also tested for a magnet, and the other methods have spin only where it found one. Free molecules and solids were relaxed in rev-vdW-DF2 too, in cells and meshes of their own, and each method has one cutoff for them and the slab. Atoms count as bonded within 1.22 times the sum of their covalent radii plus 0.1 Å, and hollows of different stacking aren't told apart. Wavenumbers are with the slab held still, so by the reduced mass the stretch of a bond to one of its atoms is too low, by up to about half where that atom is much the lighter.", "search": "The learned potential PET-MAD relaxed 112 starts, which were made by docking it at random sites. It then tried 64 changes to the lowest. Another learned potential relaxed 144 more starts. DFT relaxed 5 of the proposed structures.", "known_errors": ["Against 9 binding energies of H, O and small molecules on Ru, Rh and Ir, derived from measurements, the mean absolute error was 0.33 eV (29% of the mean size) in rev-vdW-DF2, 0.49 (43%) in r²SCAN+rVV10, 0.33 (29%) in optB88-vdW and 0.29 (25%) in RPBE. In rev-vdW-DF2, all of them were too strong. RPBE's error is mostly that of NH₃ and two alkanes, which it binds too weakly or not at all. In rev-vdW-DF2, 7 differences between them of over 0.2 eV (0.61 on average) were 25% off, and 100% had the right sign. So rev-vdW-DF2 missed our pass mark (0.2 eV and 25%, with differences under 50% off and 85% right in sign). Trends between faces are barely tested. No measured case had a halogen, a precursor or a large ligand, or was on Mo or a compound.", "A random 75 early fragments were searched again, about three times as hard and from another seed. In rev-vdW-DF2 that found a state over 0.1 eV lower (3% of a mean formation energy) in 6 of them, by at most 0.8 eV. The larger ones among them had had about 50 to 65 starts on PET-MAD, where later ones have 112."], "formation_energy_eV": {"reaction": "4 CH4(g) → CH3CH(CH2)CH3* + 3.5 H2(g)", "rev-vdW-DF2": 1.55, "r²SCAN+rVV10": 1.81, "optB88-vdW": 1.47, "RPBE": 2.69, "range": "1.22 eV, 65% of their mean size (0.34 eV without RPBE)", "signs": "agree"}, "in_rev-vdW-DF2": {"bonded": "C to 1 Al", "bonds_to_the_slab_Å": {"C1–Al(s)": [2.03]}, "own_bonds_Å": {"C1–C4": 1.53, "C4–C6": 1.53, "C4–C10": 1.53}, "bader_charge_e": -0.79, "bader_charges_e": {"C1": -0.63, "C4": 0.08, "C6": 0.03, "C10": 0.02}, "work_function_eV": {"clean": 3.87, "with_it": 3.76}, "largest_move_of_a_slab_atom_Å": 0.35, "poses_and_their_eV_above_it_on_the_structures_mesh": [["C to 1 Al", 0.0], ["C to 1 Al", 0.05], ["C to 1 Al", 0.1]], "structure_Å": "C1 0.00 0.00 2.27; H2 0.58 0.76 2.81; H3 0.52 -0.96 2.44; C4 -1.43 -0.06 2.83; H5 -2.16 -0.26 1.98; C6 -1.64 -1.23 3.79; H7 -0.99 -1.11 4.67; H8 -2.68 -1.28 4.14; H9 -1.39 -2.19 3.31; C10 -1.86 1.27 3.44; H11 -1.71 2.10 2.73; H12 -1.26 1.48 4.34; H13 -2.93 1.25 3.73; Al(s) 0.15 0.33 0.27"}, "run_times": ["a search for a fragment's poses with the learned potential PET-MAD (103 atoms): 861 s on 16 vCPUs (Intel Xeon).", "relaxations with a learned potential, and not DFT (103 atoms): 28 s on one shared H100.", "rev-vdW-DF2 relaxation of a slab, 6 runs (90 to 103 atoms): 31 to 922 s each on 16 vCPUs (AMD EPYC, Intel Xeon).", "rev-vdW-DF2 single point on a slab, with a search for lower electronic states, 3 runs (90 to 103 atoms): 22 to 587 s each on 16 vCPUs (AMD EPYC, Intel Xeon).", "r²SCAN+rVV10 single point on a slab, with a search for lower electronic states, 2 runs (90 to 103 atoms): 209 to 234 s each on 16 vCPUs (Intel Xeon).", "optB88-vdW single point on a slab, with a search for lower electronic states, 2 runs (90 to 103 atoms): 123 to 200 s each on 16 vCPUs (Intel Xeon).", "RPBE single point on a slab, with a search for lower electronic states, 2 runs (90 to 103 atoms): 42 to 205 s each on 16 vCPUs (AMD EPYC, Intel Xeon).", "rev-vdW-DF2 force constants of an adsorbate by finite differences in the DFT code, 3 runs (103 atoms): 599 to 1,133 s each on 16 vCPUs (Intel Xeon)."]}